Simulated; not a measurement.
{"series": "Knocking Cl, kicked with any ligands of its own, off a rearranged form of amorphous Si₃N₄ with NH₂ and NH, along the normal, after a modification (added HCl)", "what_changes": "the coverage, and with it the site", "about": "These values are gathered from the members' own records, and the series may have further members that aren't given here. A pair of members is compared in the methods that have both. The methods disagree on it if two put it in opposite orders, each by more than any stated margin, and it's otherwise too close to tell if one is within that margin. Signs are counted likewise. A percentage is null where the mean size is within the margin. Agreement between methods doesn't show that they're right.", "quantities": [{"quantity": "the least kick that takes it off, in eV", "methods_and_checks": ["Molecular dynamics in r²SCAN in VASP, on few k-points, with each threshold found to within 3%. Where surfaces are compared, each has one site, chosen for its few bonds to the host, and beside a foreign atom if any is. It needn't be the easiest site. A group's atoms all get the same velocity, and the threshold for a recoil of just one of them could be quite different. A sample was searched again in other functionals. Three thresholds in r²SCAN were checked against electron-beam damage. A threshold's largest part is the energy to free an atom, which was checked by 24 elements' cohesive energies, without zero-point or spin–orbit terms. In r²SCAN those are a mean of 0.36 eV (6%) off, and the differences between elements 0.51 eV (25%), of which 94% have the right sign. The three thresholds meet the marks that were set beforehand, and those differences miss theirs, of 20%. Neither check has a surface of this sort, so it's unchecked."], "members": [{"member": "1 in the cell, or 0.9 per nm²: Cl from atom 104, with 1 bond to Si", "note": "Its own record lists doubts.", "r²SCAN": 5.87}, {"member": "4 in the cell, or 3.4 per nm²: Cl from atom 107, with 0 bonds to the rest", "note": "Its own record lists doubts.", "r²SCAN": 5.44}]}, {"quantity": "the frozen removal energy, in eV", "methods_and_checks": ["In VASP, on few k-points. The energy to take the kicked atoms far away with every atom frozen, theirs and the slab's, as single points on the r²SCAN structure. The slab and the free atoms are each neutral, and each the lowest that a few starting spins led to. The other methods start from r²SCAN's electronic states, and only rVV10 has long-range dispersion. Nothing relaxes, so it's more than a desorption energy. It can't be measured."], "members": [{"member": "1 in the cell, or 0.9 per nm²: Cl from atom 104, with 1 bond to Si", "note": "Its own record lists doubts.", "r²SCAN": 5.01, "r²SCAN+rVV10": 5.13, "PBEsol": 5.26, "RPBE": 4.66, "HSE06": 4.99}, {"member": "4 in the cell, or 3.4 per nm²: Cl from atom 107, with 0 bonds to the rest", "note": "Its own record lists doubts.", "r²SCAN": 5.31, "r²SCAN+rVV10": 5.39, "PBEsol": 5.34, "RPBE": 4.89, "HSE06": 5.26}], "agreement": {"margin": 0.1, "all methods": {"on_each_member's_sign": {"agree": 2, "disagree": 0}, "on_each_pair's_order": {"agree": 0, "disagree": 0, "too_close_to_tell": 1}}, "r²SCAN+rVV10 against r²SCAN": {"on_each_member's_sign": {"agree": 2, "disagree": 0}, "on_each_pair's_order": {"agree": 1, "disagree": 0}, "mean_difference": 0.1, "mean_absolute_difference_as_percent_of_the_mean_size": 1.9, "mean_absolute_difference_in_changes_between_members_as_percent_of_their_mean_size": 13.3}, "PBEsol against r²SCAN": {"on_each_member's_sign": {"agree": 2, "disagree": 0}, "on_each_pair's_order": {"agree": 0, "disagree": 0, "too_close_to_tell": 1}, "mean_difference": 0.14, "mean_absolute_difference_as_percent_of_the_mean_size": 2.7, "mean_absolute_difference_in_changes_between_members_as_percent_of_their_mean_size": 73.3}, "RPBE against r²SCAN": {"on_each_member's_sign": {"agree": 2, "disagree": 0}, "on_each_pair's_order": {"agree": 1, "disagree": 0}, "mean_difference": -0.385, "mean_absolute_difference_as_percent_of_the_mean_size": 7.5, "mean_absolute_difference_in_changes_between_members_as_percent_of_their_mean_size": 23.3}, "HSE06 against r²SCAN": {"on_each_member's_sign": {"agree": 2, "disagree": 0}, "on_each_pair's_order": {"agree": 1, "disagree": 0}, "mean_difference": -0.035, "mean_absolute_difference_as_percent_of_the_mean_size": 0.7, "mean_absolute_difference_in_changes_between_members_as_percent_of_their_mean_size": 10.0}}}]}